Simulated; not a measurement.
{"formula": "Rb2ZnSnTe4", "space_group": "I-42m", "property": "electric field gradients and quadrupole couplings", "method": {"name": "r²SCAN+rVV10", "program": "dft", "known_error": "In our tests on 74 crystals, 83 quadrupole couplings of various elements lay typically 10% from the measured ones, and within 25% four times in five, though small ones can be far off."}, "notes": ["The gradients are for atoms at rest. Vzz is the tensor's principal value of largest size. A coupling is the size of eQVzz/h, for the isotope's tabulated quadrupole moment Q (Stone, IAEA, INDC(NDS)-0833, 2021).", "Spin–orbit coupling is left out, which can move the gradients at and beside Sn and Te. In our tests it moved some heavy elements' by next to nothing, and Bi's in Bi₂Se₃ by over half.", "The remaining notes are on the crystal's structure and ground state.", "Without spin–orbit coupling, a narrow gap in r²SCAN+rVV10 of a compound of Sb, Te, Hg or Tl can be too wide as well as too narrow.", "With spin–orbit coupling a gap in r²SCAN+rVV10 is usually too narrow, so it needn't be nearer the real one than the gap without."], "values": {"sites": {"Rb": {"Vzz_1e21_V_per_m2": 4.8, "asymmetry": 0.14, "isotope": "87Rb", "quadrupole_coupling_size_MHz": 15.5, "highest_NQR_line_MHz": 7.77}, "Zn": {"Vzz_1e21_V_per_m2": -0.74, "asymmetry": 0.0, "Vzz_axis": "along c", "isotope": "67Zn", "quadrupole_coupling_size_MHz": 2.18, "highest_NQR_line_MHz": 0.655}, "Sn": {"Vzz_1e21_V_per_m2": -2.12, "asymmetry": 0.0}, "Te": {"Vzz_1e21_V_per_m2": 47.0, "asymmetry": 0.65}}}, "structure": {"cell": {"a": 8.793, "c": 7.169}, "sites": [["Rb", "4c", 0, 0.5, 0], ["Zn", "2a", 0, 0, 0], ["Sn", "2b", 0, 0, 0.5], ["Te", "8i", 0.1666, 0.1666, 0.2434]], "relaxed_in": "r²SCAN+rVV10", "starting_structure": "a calculated one, made by putting other elements into a structure from the Materials Project or the Crystallography Open Database and relaxing it with the learned potential PET-OMat"}, "ground_state": {"method": "r²SCAN+rVV10", "program": "dft", "energy_above_hull_meV_per_atom": 0, "magnetic_order": "none"}, "run_times": {"this_property": ["r²SCAN+rVV10 single point with electric field gradients (8 atoms, 192 k-points): 42 s on 4 vCPUs (Intel Xeon)."]}}